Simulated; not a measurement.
{"fragment": "HMe-amd", "formula": "C4H10N2", "abbreviations": {"HMe-amd": "N,N'-dimethylacetamidine, C4H10N2"}, "face": "CoAl(110)", "about": "Part of a network of reactions for the thermal atomic layer deposition of CoAl on itself. The slab was cut from the crystal at rev-vdW-DF2's lattice (a = 2.839 Å), and is 6.2 Å thick, with its lowest 50% of atoms held and Al and Co outermost. It's the face that NiAl and RhAl have lowest in rev-vdW-DF2, and its surface energy is 5% above that of CoAl's own lowest, (210), at the middle of the film's range of chemical potentials. In rev-vdW-DF2's tests of this slab with Cl, CO and an adatom, a finer k-mesh than the energies' moved an energy of adsorption by up to 0.02 eV (0.8%), a wider cell (where the site was the same) by 0.006 eV (0.3%), and more held layers by 0.04 eV (1.9%), where the percentages are of those energies' mean size. The clean slab has no moment in rev-vdW-DF2, but r²SCAN+rVV10 has a magnetic state that is 41 meV an atom lower, which isn't used.", "method": "Plane-wave PAW DFT. rev-vdW-DF2 made the structures and vibrations, from starts that learned potentials proposed, and r²SCAN+rVV10, optB88-vdW and RPBE are single points on those structures. optB88-vdW is close kin to rev-vdW-DF2, so their agreement shows little, and RPBE has no dispersion, so it binds large fragments too weakly. A star marks what is adsorbed. Each fragment is alone in its cell on a clean face, where a film that grows is crowded and rough. Energies are electronic, with no zero-point energy unless they say so. The slab is Al32Co32, with its lowest 32 atoms held, in a cell of 0.91 nm² by 22.5 Å, with a dipole correction. Its k-mesh is 2×2 shifted for structures and 3×3 shifted for energies, which are extrapolated from a Gaussian smearing of 0.2 eV. Each energy had a search for lower electronic states. rev-vdW-DF2's also tested for a magnet, and the other methods have spin only where it found one. Free molecules and solids were relaxed in rev-vdW-DF2 too, in cells and meshes of their own, and each method has one cutoff for them and the slab. Atoms count as bonded within 1.22 times the sum of their covalent radii plus 0.1 Å, and hollows of different stacking aren't told apart. Wavenumbers are with the slab held still, so by the reduced mass the stretch of a bond to one of its atoms is too low, by up to about half where that atom is much the lighter.", "search": "The learned potential PET-MAD relaxed 112 starts, which were made by docking it at random sites. It then tried 96 changes to the lowest. Another learned potential relaxed 144 more starts. DFT relaxed 5 of the proposed structures.", "known_errors": ["Against 9 binding energies of H, O and small molecules on Ru, Rh and Ir, derived from measurements, the mean absolute error was 0.33 eV (29% of the mean size) in rev-vdW-DF2, 0.49 (43%) in r²SCAN+rVV10, 0.33 (29%) in optB88-vdW and 0.29 (25%) in RPBE. In rev-vdW-DF2, all of them were too strong. RPBE's error is mostly that of NH₃ and two alkanes, which it binds too weakly or not at all. In rev-vdW-DF2, 7 differences between them of over 0.2 eV (0.61 on average) were 25% off, and 100% had the right sign. So rev-vdW-DF2 missed our pass mark (0.2 eV and 25%, with differences under 50% off and 85% right in sign). Trends between faces are barely tested. No measured case had a halogen, a precursor or a large ligand, or was on Mo or a compound.", "A random 75 early fragments were searched again, about three times as hard and from another seed. In rev-vdW-DF2 that found a state over 0.1 eV lower (3% of a mean formation energy) in 6 of them, by at most 0.8 eV. The larger ones among them had had about 50 to 65 starts on PET-MAD, where later ones have 112."], "adsorption_energy_eV": {"reaction": "HMe-amd(g) → HMe-amd*", "rev-vdW-DF2": -1.85, "r²SCAN+rVV10": -2.18, "optB88-vdW": -1.8, "RPBE": -0.22, "range": "1.96 eV, 130% of their mean size (0.38 eV without RPBE)", "signs": "agree"}, "formation_energy_eV": {"reaction": "4 CH4(g) + 2 NH3(g) → HMe-amd* + 6 H2(g)", "rev-vdW-DF2": 2.69, "r²SCAN+rVV10": 2.97, "optB88-vdW": 2.69, "RPBE": 5.1, "range": "2.41 eV, 72% of their mean size (0.28 eV without RPBE)", "signs": "agree"}, "desorption": {"about": "Whole, by detailed balance with an ideal gas, assuming that every collision sticks with no barrier, on 15 sites a nm². It may react sooner. The adsorbate's atoms vibrate harmonically on a rigid slab, with imaginary modes and those under 50 cm⁻¹ raised to that, which understates the entropy of what is loosely bound.", "°C": [200, 300, 400], "rev-vdW-DF2_zero_point_change_on_adsorbing_eV": 0.07, "free_energy_of_adsorption_at_10_Pa_eV": {"rev-vdW-DF2": [-0.26, 0.07, 0.39], "r²SCAN+rVV10": [-0.58, -0.26, 0.06], "optB88-vdW": [-0.21, 0.12, 0.44]}, "log10_rate_constant_per_s": {"rev-vdW-DF2": [1.2, 4.5, 6.8], "r²SCAN+rVV10": [-2.3, 1.6, 4.3], "optB88-vdW": [1.7, 4.9, 7.1], "range": [4.0, 3.3, 2.8]}, "unbound_at_this_structure_or_too_weakly_bound_for_a_rate_in": ["RPBE"]}, "in_rev-vdW-DF2": {"bonded": "N to 1 Al and 1 Co; C to 1 Co; N to 1 Co", "bonds_to_the_slab_Å": {"N5–Co(s)": [2.0], "N5–Al(s)": [2.03], "C6–Co(s)": [2.04], "N11–Co(s)": [2.02]}, "own_bonds_Å": {"C1–N5": 1.47, "N5–C6": 1.39, "C6–C7": 1.51, "C6–N11": 1.48, "N11–C13": 1.49}, "bader_charge_e": -0.67, "bader_charges_e": {"C1": 0.29, "N5": -1.28, "C6": 0.5, "C7": 0.01, "N11": -0.96, "C13": 0.28}, "work_function_eV": {"clean": 5.0, "with_it": 3.57}, "d_band_centre_of_the_bonded_atoms_when_clean_eV": -0.72, "largest_move_of_a_slab_atom_Å": 0.26, "wavenumbers_cm-1": "97 111 124 171 218 233 243 251 269 270 313 347 409 512 530 615 733 872 950 991 1009 1028 1073 1088 1115 1139 1157 1276 1351 1382 1388 1408 1416 1423 1432 1438 1447 1450 2901 2904 2922 2967 2979 2982 3003 3022 3030 3283", "poses_and_their_eV_above_it_on_the_structures_mesh": [["N to 1 Al and 1 Co; C to 1 Co; N to 1 Co", 0.0], ["N to 1 Al and 1 Co; C to 1 Co; N to 1 Al", 0.11], ["N to 1 Al and 1 Co; C to 1 Co; N to 1 Co", 0.16], ["N to 1 Al and 2 Co; C to 1 Co; N to 1 Al", 0.26]], "structure_Å": "C1 0.00 0.00 2.63; H2 -0.98 0.35 2.28; H3 0.23 0.50 3.58; H4 -0.05 -1.09 2.79; N5 1.01 0.38 1.63; C6 2.33 -0.01 1.87; C7 2.65 -1.00 2.97; H8 2.52 -0.55 3.97; H9 3.69 -1.35 2.87; H10 2.00 -1.89 2.89; N11 3.23 1.17 1.87; H12 4.18 0.82 2.08; C13 2.91 2.19 2.89; H14 1.92 2.62 2.68; H15 2.92 1.76 3.91; H16 3.66 2.99 2.82; Al(s) 0.70 1.67 0.10; Co(s) 1.68 -0.64 0.04; Co(s) 3.26 1.62 -0.10"}, "run_times": ["a search for a fragment's poses with the learned potential PET-MAD (80 atoms): 533 s on 16 vCPUs (AMD EPYC).", "relaxations with a learned potential, and not DFT (80 atoms): 24 s on one shared H100.", "rev-vdW-DF2 relaxation of a slab, 6 runs (64 to 80 atoms): 17 to 91 s each on 16 vCPUs (AMD EPYC, Intel Xeon).", "rev-vdW-DF2 single point on a slab, with a search for lower electronic states, 3 runs (64 to 80 atoms): 11 to 349 s each on 16 vCPUs (AMD EPYC, Intel Xeon).", "r²SCAN+rVV10 single point on a slab, with a search for lower electronic states, 2 runs (64 to 80 atoms): 62 to 93 s each on 16 vCPUs (AMD EPYC).", "optB88-vdW single point on a slab, with a search for lower electronic states, 2 runs (64 to 80 atoms): 23 to 27 s each on 16 vCPUs (AMD EPYC).", "RPBE single point on a slab, with a search for lower electronic states, 2 runs (64 to 80 atoms): 15 to 19 s each on 16 vCPUs (AMD EPYC).", "rev-vdW-DF2 force constants of an adsorbate by finite differences in the DFT code, 3 runs (80 atoms): 232 to 874 s each on 16 vCPUs (AMD EPYC, Intel Xeon)."]}